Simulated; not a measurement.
{"material": "amorphous Ge₀.₈Hf₀.₂O₂ on GaN", "family": "amorphous insulators on GaN and silicon carbide", "design": {"channel": "GaN", "host": "Ge", "guest": "Hf", "share": 0.2, "nitrogen": 0}, "what": "one cell of amorphous Ge₀.₈Hf₀.₂O₂", "formula": "Hf7Ge28O70", "method": "Quenched from the melt with the learned potential PET-MAD, which also gave the vibrations, and relaxed with its cell in r²SCAN (our DFT code). The gap with vibrations is from one snapshot, so its difference from the gap at rest is noisy. A gap is at Γ. It passes over one filled level for every 20 anions, and up to as many empty ones that are spread over fewer than ten atoms. The optical permittivity is from r²SCAN in VASP.", "check_against_measurements": {"summary": "Barriers for holes were compared with 18 photoemission values from three groups, mostly of simple oxides on GaN. A change of insulator within one group's values was 0.63 eV off, against 1.03 eV for predicting no change, but among the metal oxides alone it was hardly better than predicting no change. Barriers for electrons failed the same check (1.6 eV off, no better than no change), and oxynitrides, the interface's own dipole and the other properties are unchecked.", "properties": {"barrier for holes": {"bar": "missed, with an error in a change of 0.63 eV, where 0.5 was allowed and predicting no change gives 1.03", "least_change_taken_as_resolved": "0.65 eV"}}, "failed": {"barrier for electrons": "an error in a change of 1.63 eV, against a bar of 0.50 and 1.60 for predicting no change"}}, "known_limit": "Against 12 measured cases on GaN and SiC, ten of this method's conduction edges were within about 0.8 eV, as often high as low. MgO's was about 3 eV too low, and that of an oxide of Al and Ti 1.5 eV too high. So a change in the barrier for electrons between insulators was no better than predicting none.", "caveats": ["By our own rule, a cell is partly crystallised if its cations' strongest Bragg peak is over half a perfect crystal's. Glassy ones have 0.15 to 0.4 of it, and some lie between.", "The hybrid's gaps of these glasses can miss those of real films by about 2 eV either way. Silica's is 9.9 eV against a measured 8.9 (Afanas'ev and Stesmans, 2000), and MgO's barriers on GaN are 2.3 eV for holes and 0.1 for electrons, against a measured 1.2 and 2.8 (Supardan and colleagues, 2019)."], "quench_ps": 14.7, "partly_crystallised": false, "density_g_cm3": 4.04, "optical_permittivity_zz": 2.559, "gap_ev": {"r2scan": 3.666, "hse06": 4.807, "dielectric_dependent_pbe0": 7.028, "dielectric_dependent_pbe0_with_vibrations": 6.81}, "cations": {"Ge": {"anions_around": 4.0, "median_bond_angstrom": 1.748}, "Hf": {"anions_around": 5.571, "median_bond_angstrom": 2.042}}, "largest_force_left_ev_angstrom": 0.052, "structure_from_learned_potential": {"lattice_angstrom": [[12.111, 0.0, 0.0], [0.0, 12.111, 0.0], [0.0, 0.0, 12.111]], "sites_fractional": [["Ge", 0.9783, 0.9061, 0.2649], ["O", 0.6076, 0.3121, 0.5678], ["O", 0.5372, 0.028, 0.8688], ["Ge", 0.2401, 0.1649, 0.0326], ["O", 0.4747, 0.9596, 0.0866], ["O", 0.6966, 0.5977, 0.0262], ["O", 0.9933, 0.516, 0.6381], ["O", 0.6155, 0.179, 0.0386], ["O", 0.7865, 0.4403, 0.5407], ["O", 0.4053, 0.6613, 0.7493], ["O", 0.5472, 0.7728, 0.419], ["O", 0.9431, 0.0556, 0.7426], ["O", 0.0108, 0.3491, 0.0486], ["O", 0.1918, 0.044, 0.4892], ["Hf", 0.6545, 0.2669, 0.1801], ["Ge", 0.6522, 0.491, 0.3065], ["Hf", 0.3537, 0.2938, 0.2805], ["O", 0.9862, 0.3584, 0.4704], ["Ge", 0.7506, 0.3007, 0.5486], ["Ge", 0.8226, 0.9216, 0.4666], ["O", 0.3162, 0.0661, 0.9608], ["Ge", 0.8714, 0.2239, 0.3226], ["Ge", 0.0456, 0.6491, 0.664], ["O", 0.3705, 0.6282, 0.479], ["O", 0.5767, 0.0986, 0.6417], ["O", 0.8062, 0.2527, 0.6755], ["O", 0.904, 0.2383, 0.882], ["Ge", 0.7941, 0.6176, 0.1323], ["O", 0.4974, 0.2469, 0.2351], ["O", 0.9257, 0.5764, 0.4136], ["O", 0.3643, 0.1619, 0.5867], ["O", 0.929, 0.9938, 0.5295], ["Ge", 0.4797, 0.6516, 0.3881], ["Ge", 0.4641, 0.7746, 0.8098], ["O", 0.5865, 0.9592, 0.2812], ["Hf", 0.9174, 0.8683, 0.7705], ["O", 0.3307, 0.1279, 0.3516], ["O", 0.3011, 0.2912, 0.9909], ["O", 0.3352, 0.2772, 0.7569], ["Ge", 0.8404, 0.8787, 0.0617], ["Ge", 0.2648, 0.3513, 0.8671], ["O", 0.3745, 0.8593, 0.8873], ["Ge", 0.3389, 0.0641, 0.4772], ["Ge", 0.4361, 0.5278, 0.1659], ["Ge", 0.1282, 0.3591, 0.4582], ["Hf", 0.0634, 0.021, 0.6196], ["O", 0.0034, 0.77, 0.3111], ["Ge", 0.4255, 0.9761, 0.9542], ["O", 0.843, 0.7801, 0.4905], ["O", 0.7761, 0.898, 0.6971], ["Hf", 0.5079, 0.2377, 0.6659], ["Ge", 0.2987, 0.5671, 0.7388], ["Ge", 0.5619, 0.914, 0.4151], ["Ge", 0.0337, 0.2655, 0.936], ["O", 0.9521, 0.9404, 0.1271], ["O", 0.5741, 0.5458, 0.4143], ["O", 0.0645, 0.7175, 0.5367], ["O", 0.17, 0.1067, 0.717], ["O", 0.1238, 0.3304, 0.8393], ["O", 0.9094, 0.5352, 0.1143], ["O", 0.5247, 0.8536, 0.7075], ["O", 0.874, 0.8761, 0.9239], ["O", 0.1626, 0.2943, 0.5839], ["O", 0.8375, 0.7535, 0.1311], ["O", 0.5653, 0.4639, 0.1892], ["O", 0.5832, 0.7625, 0.14], ["O", 0.4209, 0.6408, 0.2568], ["O", 0.7619, 0.357, 0.0878], ["Ge", 0.8515, 0.161, 0.7734], ["O", 0.8086, 0.2097, 0.4548], ["O", 0.949, 0.7106, 0.749], ["O", 0.5733, 0.7431, 0.8998], ["O", 0.3819, 0.3814, 0.4221], ["O", 0.1062, 0.1483, 0.981], ["O", 0.1743, 0.6357, 0.7285], ["O", 0.9957, 0.1493, 0.3352], ["O", 0.181, 0.2852, 0.3494], ["O", 0.7707, 0.1677, 0.2357], ["O", 0.2385, 0.174, 0.1754], ["O", 0.1815, 0.4931, 0.463], ["O", 0.3366, 0.471, 0.6366], ["O", 0.6984, 0.3591, 0.323], ["O", 0.8502, 0.945, 0.3259], ["Ge", 0.6153, 0.1547, 0.903], ["Ge", 0.9223, 0.479, 0.5186], ["O", 0.7125, 0.9474, 0.0759], ["O", 0.6788, 0.9485, 0.4983], ["O", 0.7388, 0.5983, 0.2645], ["O", 0.4537, 0.5926, 0.0363], ["Ge", 0.5745, 0.6724, 0.0255], ["O", 0.1093, 0.9635, 0.278], ["Ge", 0.8949, 0.3912, 0.1262], ["Ge", 0.2439, 0.2115, 0.6629], ["Hf", 0.1516, 0.1137, 0.3159], ["Ge", 0.9604, 0.7139, 0.4354], ["O", 0.9234, 0.3461, 0.2608], ["O", 0.7291, 0.0924, 0.8267], ["O", 0.5634, 0.2567, 0.8171], ["O", 0.3022, 0.4881, 0.8608], ["Ge", 0.5945, 0.906, 0.1473], ["O", 0.0688, 0.8892, 0.6989], ["O", 0.3358, 0.4298, 0.1864], ["Hf", 0.635, 0.9694, 0.7169], ["Ge", 0.3242, 0.4924, 0.4925], ["O", 0.4422, 0.9652, 0.4821]]}, "structure_after_r2scan": {"lattice_angstrom": [[11.757, 0.065, 0.322], [0.065, 12.544, -0.15], [0.322, -0.15, 12.282]], "sites_fractional": [["Ge", 0.9883, 0.8983, 0.262], ["O", 0.6116, 0.2969, 0.5862], ["O", 0.5395, 0.0189, 0.8841], ["Ge", 0.2365, 0.172, 0.0333], ["O", 0.4741, 0.957, 0.0982], ["O", 0.7042, 0.6004, 0.0214], ["O", 0.9859, 0.5233, 0.6342], ["O", 0.6238, 0.1844, 0.0373], ["O", 0.7796, 0.4388, 0.5546], ["O", 0.3998, 0.6554, 0.7732], ["O", 0.5389, 0.7746, 0.4214], ["O", 0.9402, 0.051, 0.7385], ["O", 0.0186, 0.3528, 0.034], ["O", 0.188, 0.0537, 0.4791], ["Hf", 0.6614, 0.2748, 0.1746], ["Ge", 0.6593, 0.4946, 0.3013], ["Hf", 0.3552, 0.2989, 0.2844], ["O", 0.9816, 0.3728, 0.4627], ["Ge", 0.7579, 0.301, 0.5573], ["Ge", 0.8234, 0.9242, 0.4627], ["O", 0.3208, 0.0696, 0.9731], ["Ge", 0.873, 0.2396, 0.3161], ["Ge", 0.0453, 0.6497, 0.656], ["O", 0.3708, 0.6259, 0.4879], ["O", 0.5564, 0.0827, 0.6518], ["O", 0.8265, 0.2484, 0.6705], ["O", 0.896, 0.2267, 0.8847], ["Ge", 0.8023, 0.6183, 0.1234], ["O", 0.5033, 0.2515, 0.2363], ["O", 0.9088, 0.5853, 0.4202], ["O", 0.3583, 0.1733, 0.572], ["O", 0.9223, 0.0048, 0.5222], ["Ge", 0.4812, 0.6522, 0.3922], ["Ge", 0.4569, 0.7693, 0.8264], ["O", 0.5895, 0.9496, 0.2833], ["Hf", 0.9181, 0.8699, 0.7651], ["O", 0.3388, 0.1286, 0.3396], ["O", 0.2955, 0.2914, 0.9817], ["O", 0.3291, 0.2766, 0.7475], ["Ge", 0.8533, 0.8716, 0.059], ["Ge", 0.2575, 0.3486, 0.8619], ["O", 0.3676, 0.856, 0.91], ["Ge", 0.339, 0.0736, 0.4658], ["Ge", 0.4368, 0.5241, 0.1729], ["Ge", 0.1272, 0.3621, 0.4678], ["Hf", 0.0603, 0.0211, 0.6084], ["O", 0.0136, 0.7683, 0.3115], ["Ge", 0.4222, 0.9703, 0.9705], ["O", 0.8492, 0.7909, 0.4951], ["O", 0.7711, 0.8974, 0.7033], ["Hf", 0.4993, 0.224, 0.6729], ["Ge", 0.296, 0.5642, 0.7421], ["Ge", 0.559, 0.9103, 0.4157], ["Ge", 0.028, 0.2572, 0.9316], ["O", 0.9681, 0.9244, 0.1251], ["O", 0.5823, 0.5527, 0.4134], ["O", 0.0704, 0.7076, 0.5276], ["O", 0.1639, 0.1089, 0.7031], ["O", 0.1191, 0.3133, 0.8289], ["O", 0.9217, 0.5361, 0.1091], ["O", 0.5168, 0.8477, 0.7251], ["O", 0.8887, 0.8779, 0.9221], ["O", 0.1468, 0.3064, 0.5956], ["O", 0.8478, 0.7486, 0.1209], ["O", 0.5699, 0.462, 0.1911], ["O", 0.5796, 0.7603, 0.1418], ["O", 0.4205, 0.6329, 0.2665], ["O", 0.7705, 0.366, 0.0847], ["Ge", 0.8503, 0.1582, 0.7704], ["O", 0.8082, 0.2223, 0.4482], ["O", 0.9469, 0.7169, 0.742], ["O", 0.5697, 0.7385, 0.9084], ["O", 0.3911, 0.3884, 0.4181], ["O", 0.1022, 0.1485, 0.9827], ["O", 0.1734, 0.6351, 0.7203], ["O", 0.9958, 0.1597, 0.3248], ["O", 0.188, 0.2782, 0.3681], ["O", 0.7776, 0.1803, 0.2293], ["O", 0.2348, 0.185, 0.1741], ["O", 0.1847, 0.4897, 0.4705], ["O", 0.344, 0.4728, 0.6386], ["O", 0.7088, 0.3677, 0.316], ["O", 0.8535, 0.9372, 0.3224], ["Ge", 0.6069, 0.1507, 0.9071], ["Ge", 0.9134, 0.4883, 0.5191], ["O", 0.7193, 0.9369, 0.0778], ["O", 0.6743, 0.9453, 0.4968], ["O", 0.7402, 0.602, 0.2544], ["O", 0.4554, 0.5876, 0.0465], ["Ge", 0.5749, 0.6697, 0.0297], ["O", 0.1135, 0.9674, 0.279], ["Ge", 0.9051, 0.3977, 0.1225], ["Ge", 0.232, 0.2176, 0.6566], ["Hf", 0.1524, 0.116, 0.3114], ["Ge", 0.9625, 0.7147, 0.4343], ["O", 0.9368, 0.3517, 0.2512], ["O", 0.7216, 0.0955, 0.8182], ["O", 0.5406, 0.2403, 0.8262], ["O", 0.2837, 0.483, 0.8576], ["Ge", 0.5955, 0.8984, 0.15], ["O", 0.0675, 0.8897, 0.6755], ["O", 0.3362, 0.4265, 0.19], ["Hf", 0.6237, 0.9646, 0.727], ["Ge", 0.3304, 0.4928, 0.4975], ["O", 0.4343, 0.9691, 0.4787]]}, "run_times": ["r²SCAN and HSE06 on the channel's crystal in our DFT code (4 atoms): 11 s on 16 vCPUs (Intel Xeon).", "melt, quench and vibrations of the glass with PET-MAD, 6 runs (105 atoms): 1,583 to 1,987 s each on 4 vCPUs (AMD EPYC).", "r²SCAN relaxation of the glass in our DFT code, 6 runs (105 atoms): 256 to 707 s each on 16 vCPUs (Intel Xeon).", "levels of the glass in our DFT code, once with HSE06 and twice with dielectric-dependent PBE0, 6 runs (105 atoms): 606 to 902 s each on 16 vCPUs (Intel Xeon).", "melt and quench of the insulator on the channel with PET-MAD, 10 runs (297 atoms): 825 to 1,916 s each on 16 vCPUs (AMD EPYC, Intel Xeon).", "r²SCAN relaxation of the stack in our DFT code, 10 runs (387 atoms): 425 to 1,431 s each on 16 vCPUs (Intel Xeon)."]}